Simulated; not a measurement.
{"formula": "Na2TbDyTe4", "space_group": "P2/m", "property": "relaxed structure and formation energy", "method": {"name": "r²SCAN+rVV10", "program": "our DFT code"}, "notes": ["A learned potential took the relaxation's first steps, and DFT finished it. No distortion of lower symmetry was looked for, except any that an order of spins or orbitals brings, so the crystal may be unstable against one.", "The values with spin–orbit coupling rest on a further run, with no atom moved. All the others leave it out. In our tests on six compounds, our DFT code and VASP differed by 0.01 eV per atom on average in the coupling's effect on the formation energy.", "The hull is built from a list of measured and predicted phases of these elements, in the same method. Most of those were relaxed by a learned potential and then loosely by DFT, which in a few left the potential's cell as it was.", "A label such as Na1 counts that element's sites, in the structure's order.", "The formation energy is relative to bcc Na, hcp Tb (taken without spin, though weak 5d moments would lower that metal by about 20 meV per atom in r²SCAN with 4f frozen), hcp Dy (taken without spin, though weak 5d moments would lower that metal by about 20 meV per atom in r²SCAN with 4f frozen) and trigonal Te.", "Our list of phases has no other structure of this formula, so none was compared.", "Tb and Dy are calculated as trivalent, with their 4f electrons held in the core, so those moments and levels are left out. Their PAW files are pslibrary's, regenerated with an added f projector that was set by agreement with VASP.", "Holding 4f in the core leaves false steps in formation energy from one lanthanide to the next. The energy above the hull mostly cancels these steps. A frozen 4f shell overstates the lanthanides' contraction. In our r²SCAN tests against measured cells, insulators' volumes were typically 2% too large with Pr or Nd and 1 to 2% too small with Dy to Tm, against 0.5% too large with Y, La or Lu.", "The gap in r²SCAN+rVV10 is typically 20 to 30% too narrow, by our tests.", "With spin–orbit coupling a gap in r²SCAN+rVV10 is usually too narrow, so it needn't be nearer the real one than the gap without.", "Its values with spin–orbit coupling are our DFT code's without it, plus the changes that VASP finds in r²SCAN, since our DFT code can't add it with our PAW files that hold 4f electrons in the core."], "structure": {"cell": {"a": 7.606, "b": 4.398, "c": 7.844, "beta": 108.83}, "sites": [["Na", "1a", 0, 0, 0], ["Na", "1e", 0.5, 0.5, 0], ["Tb", "1f", 0, 0.5, 0.5], ["Dy", "1g", 0.5, 0, 0.5], ["Te", "2m", 0.246, 0, 0.7361], ["Te", "2n", 0.2561, 0.5, 0.2645]], "relaxed_in": "r²SCAN+rVV10", "before_relaxation": {"source": "a calculated one from the Alexandria database", "space_group": "P2/m", "cell": {"a": 7.678, "b": 4.436, "c": 7.988, "beta": 108.67}, "sites": [["Na", "1a", 0, 0, 0], ["Na", "1e", 0.5, 0.5, 0], ["Tb", "1f", 0, 0.5, 0.5], ["Dy", "1g", 0.5, 0, 0.5], ["Te", "2m", 0.2449, 0, 0.7326], ["Te", "2n", 0.257, 0.5, 0.2678]]}}, "values": {"formation_energy_eV_per_atom": -1.572, "energy_above_hull_meV_per_atom": 0, "band_gap_eV": 1.42, "gap_is_direct": true, "least_direct_gap_eV": 1.42, "density_g_per_cm3": 5.87, "volume_Å3_per_atom": 31.04, "magnetic_order_without_4f_moments": "none", "formation_energy_with_spin_orbit_eV_per_atom": -1.557, "band_gap_with_spin_orbit_eV": 1.11, "least_direct_gap_with_spin_orbit_eV": 1.11, "dimensions_of_bonding": 3, "is_polar": false, "nearest_neighbours_Å": {"Dy–Te": 3.08, "Tb–Te": 3.09, "Na–Te": 3.2}, "neighbours": {"Na1": "6 Te at 3.21 Å [NaTe₆ octahedron, angles 86 to 94°]", "Na2": "6 Te at 3.20 Å [NaTe₆ octahedron, angles 86 to 94°]", "Tb": "6 Te at 3.09 Å [TbTe₆ octahedron]", "Dy": "6 Te at 3.08 Å [DyTe₆ octahedron]", "Te1": "1 Dy at 3.08 Å, 2 Tb at 3.09 Å and 3 Na (2 at 3.20 and 1 at 3.21 Å)", "Te2": "2 Dy at 3.08 Å, 1 Tb at 3.09 Å and 3 Na (1 at 3.20 and 2 at 3.21 Å)"}, "lowest_mixture_of_other_formulas": [{"formula": "NaDyTe2", "space_group": "R-3m", "share_of_atoms": 0.5, "formation_energy_eV_per_atom": -1.569, "structure_is_by_analogy": true}, {"formula": "NaTbTe2", "space_group": "R-3m", "share_of_atoms": 0.5, "formation_energy_eV_per_atom": -1.575, "structure_is_by_analogy": true}], "energy_above_that_mixture_meV_per_atom": 0}, "notes_on_the_results": {"notes": ["Through its 6 Te, Na1 shares edges with 6 Na, 4 Tb and 2 Dy, and corners with 6 Dy. Through its 6 Te, Na2 shares edges with 6 Na, 2 Tb and 4 Dy, and corners with 6 Tb. Through its 6 Te, Tb shares edges with 6 Na, 2 Tb and 4 Dy, and corners with 6 Na. Through its 6 Te, Dy shares edges with 6 Na, 4 Tb and 2 Dy, and corners with 6 Na.", "No moments survive from a start with parallel spins.", "The band gap is direct, at Γ. The conduction bands are as low at the zone-boundary point k = (0.5, 0.5, −0.5), to within 0.01 eV. Here k is in the reciprocal axes of the conventional cell.", "In VASP's r²SCAN, the gap with spin–orbit coupling is 1.15 eV, against 1.46 eV without it. Its band edges weren't searched for again with spin–orbit coupling, so its gap with that may be too wide."], "on_the_method": {"known_error": "On compounds with a large volume per atom in our tests, it missed measured formation enthalpies by 0.06 eV per atom and volumes by 1.7% on average. Its competing phases and elements may have used any of our builds. Put on one zero, their energies agreed within 0.13 meV per atom in nine of ten, but about one magnetic run in fifty ended in another state."}}, "run_times": {"relaxation_and_ground_state": ["The learned potential PET-OMat, first guess at the structure, which DFT may not use (8 atoms): 10 s on 4 vCPUs (AMD EPYC).", "Our DFT code, r²SCAN+rVV10 single point, 2 runs (8 atoms): 21 s (36 k-points, spin-polarised) and 22 s (144 k-points) on 4 vCPUs (Intel Xeon).", "Our DFT code, r²SCAN+rVV10 relaxation (8 atoms, 36 k-points, 5 steps): 16 s on 4 vCPUs (Intel Xeon).", "Our DFT code, r²SCAN+rVV10 single point with band energies (8 atoms, 36 k-points, bands at 108 k-points): 8 s on 16 vCPUs (Intel Xeon).", "Our DFT code, r²SCAN+rVV10 single point with band energies (8 atoms, 36 k-points, bands at 20 k-points): 18 s on 4 vCPUs (Intel Xeon)."]}}